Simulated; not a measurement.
{"formula": "YPS4", "space_group": "P2_1/c", "property": "band gap", "method": {"name": "HSE06, without phonons or spin–orbit coupling, but for the values that name the coupling", "program": "dft", "known_error": "In our tests on 150 semiconductors to which it gave 1 to 4 eV, HSE06 missed the measured gap by 0.3 eV on average, and was up to about 1 eV too narrow in ionic ones."}, "caution": "The crystal's structure or ground state is in some doubt; see the notes after the results.", "structure": {"cell": {"a": 8.265, "b": 6.468, "c": 12.674, "beta": 122.96}, "sites": [["Y", "4e", 0.063, 0.1798, 0.1662], ["P", "4e", 0.205, 0.2274, 0.4668], ["S", "4e", 0.0811, 0.7388, 0.5903], ["S", "4e", 0.2391, 0.5425, 0.8949], ["S", "4e", 0.2568, 0.0507, 0.8727], ["S", "4e", 0.3775, 0.2474, 0.6541]], "relaxed_in": "r²SCAN+rVV10", "starting_structure": "a calculated one from the Open Quantum Materials Database"}, "values": {"band_gap_eV": 3.16, "gap_type": "direct", "valence_top_at": "Γ", "conduction_bottom_at": "Γ", "least_direct_gap_eV": 3.16, "band_gap_with_spin_orbit_eV": 3.16}, "ground_state": {"method": "r²SCAN+rVV10", "program": "dft", "energy_above_hull_meV_per_atom": 11, "band_gap_eV": 2.45, "magnetic_order": "none"}, "notes_on_the_results": {"notes": ["Spin–orbit coupling doesn't change the gap in r²SCAN on this structure, and so is taken not to change HSE06's.", "The remaining notes are on the crystal's structure and ground state.", "The crystal lies 11 meV per atom above another structure of this formula, a measured one (COD 1536859) in space group I4_1/acd."]}, "run_times": {"this_property": ["HSE06 single point with band energies (24 atoms, 18 k-points, bands at 6 k-points): 20 s on 32 vCPUs (AMD EPYC).", "r²SCAN single point (24 atoms, 18 k-points): 11 s on 4 vCPUs (AMD EPYC).", "r²SCAN single point (24 atoms, 72 k-points): 12 s on 16 vCPUs (AMD EPYC).", "r²SCAN single point with band energies, 2 runs (24 atoms, 18 k-points): 8 s (bands at 11 k-points) and 12 s (bands at 53 k-points) on 16 vCPUs (AMD EPYC).", "r²SCAN+SOC single point with band energies (24 atoms, 18 k-points, with a search for the band edges over many further k-points): 19 s on 16 vCPUs (AMD EPYC).", "Together these used 25 vCPU-minutes.", "Of these, the runs added for a study of the band edges with spin–orbit coupling (methods run: r²SCAN, r²SCAN+SOC) used 14 vCPU-minutes.", "A calculation may also rest on runs that weren't added for it."]}}